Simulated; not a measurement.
{"formula": "WMoSe3S", "space_group": "P3m1", "property": "electric field gradients and quadrupole couplings", "method": {"name": "r²SCAN+rVV10", "program": "dft", "known_error": "In our tests on 74 crystals, 83 quadrupole couplings of various elements lay typically 10% from the measured ones, and within 25% four times in five, though small ones can be far off."}, "notes": ["The gradients are for atoms at rest. Vzz is the tensor's principal value of largest size. A coupling is the size of eQVzz/h, for the isotope's tabulated quadrupole moment Q (Stone, IAEA, INDC(NDS)-0833, 2021). A site's number counts its element's sites in the structure's order.", "Spin–orbit coupling is left out, which can move the gradients at and beside W. In our tests it moved some heavy elements' by next to nothing, and Bi's in Bi₂Se₃ by over half.", "We haven't compared a gradient at W1 and W2 with measurement, so the known error doesn't cover it."], "caution": "The crystal's structure or ground state is in some doubt; see the notes after the results.", "values": {"sites": {"W1": {"Vzz_1e21_V_per_m2": -16.3, "asymmetry": 0.0}, "W2": {"Vzz_1e21_V_per_m2": -16.3, "asymmetry": 0.0}, "Mo1": {"Vzz_1e21_V_per_m2": -8.75, "asymmetry": 0.0, "isotope": "95Mo", "quadrupole_coupling_size_MHz": 4.66, "highest_NQR_line_MHz": 1.4}, "Mo2": {"Vzz_1e21_V_per_m2": -6.56, "asymmetry": 0.0, "isotope": "95Mo", "quadrupole_coupling_size_MHz": 3.49, "highest_NQR_line_MHz": 1.05}, "Se1": {"Vzz_1e21_V_per_m2": -7.89, "asymmetry": 0.0}, "Se2": {"Vzz_1e21_V_per_m2": -7.91, "asymmetry": 0.0}, "Se3": {"Vzz_1e21_V_per_m2": -10.2, "asymmetry": 0.0}, "Se4": {"Vzz_1e21_V_per_m2": -10.2, "asymmetry": 0.0}, "Se5": {"Vzz_1e21_V_per_m2": -7.89, "asymmetry": 0.0}, "Se6": {"Vzz_1e21_V_per_m2": -7.83, "asymmetry": 0.0}, "S1": {"Vzz_1e21_V_per_m2": -5.96, "asymmetry": 0.0, "Vzz_axis": "along c", "isotope": "33S", "quadrupole_coupling_size_MHz": 10.0, "highest_NQR_line_MHz": 5.0}, "S2": {"Vzz_1e21_V_per_m2": -5.94, "asymmetry": 0.0, "Vzz_axis": "along c", "isotope": "33S", "quadrupole_coupling_size_MHz": 9.97, "highest_NQR_line_MHz": 4.99}}}, "structure": {"cell": {"a": 3.269, "c": 25.915}, "sites": [["W", "1a", 0, 0, 0], ["W", "1b", "1/3", "2/3", 0.2548], ["Mo", "1a", 0, 0, 0.5003], ["Mo", "1b", "1/3", "2/3", 0.7456], ["Se", "1a", 0, 0, 0.1901], ["Se", "1a", 0, 0, 0.3195], ["Se", "1a", 0, 0, 0.6812], ["Se", "1a", 0, 0, 0.8101], ["Se", "1b", "1/3", "2/3", 0.0647], ["Se", "1b", "1/3", "2/3", 0.9353], ["S", "1b", "1/3", "2/3", 0.4414], ["S", "1b", "1/3", "2/3", 0.5593]], "relaxed_in": "r²SCAN+rVV10", "starting_structure": "a calculated one from the Alexandria database"}, "ground_state": {"method": "r²SCAN+rVV10", "program": "dft", "energy_above_hull_meV_per_atom": 26, "magnetic_order": "none"}, "notes_on_the_results": {"notes": ["By Löwdin's projections, S1's p orbital along the axis of Vzz holds 1.55 electrons, and the two across it 1.39 each on average; S2's p orbital along the axis of Vzz holds 1.55 electrons, and the two across it 1.39 each on average. These counts move charge from anions to cations, so they compare only between sites with like neighbours, and to about 0.03 electron. In our tests an imbalance of under 0.2 electron followed the gradient poorly.", "The remaining notes are on the crystal's structure and ground state.", "The crystal's relaxation moved far from the starting structure.", "In r²SCAN+rVV10, a gap as narrow as this crystal's is often half the real one, or less."]}, "run_times": {"this_property": ["r²SCAN+rVV10 single point with electric field gradients (12 atoms, 225 k-points): 40 s on 4 vCPUs (AMD EPYC).", "r²SCAN+rVV10 single point (12 atoms, 225 k-points): 55 s on 4 vCPUs (AMD EPYC).", "Together these used 6.3 vCPU-minutes."]}}